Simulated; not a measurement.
{"series": "Responses to fields and strains: Fluorite oxides with 2 Gd on cation sites, 1 Ti on cation sites and 1 anion vacancy, in a cell of 32 formula units, stress-free", "what_changes": "the host", "about": "These values are gathered from the members' own records, and the series may have further members that aren't given here. A pair of members is compared in the methods that have both. The methods disagree on it if two put it in opposite orders, each by more than any stated margin, and it's otherwise too close to tell if one is within that margin. Signs are counted likewise. A percentage is null where the mean size is within the margin. Agreement between methods doesn't show that they're right.", "quantities": [{"quantity": "the polar phase's mean static permittivity", "methods_and_checks": ["DFT, for one domain at 0 K, from structures that the learned potential PET-MAD proposed. Each functional has its own relaxations. Against measurements, the static permittivity of stress-free cells in r²SCAN+rVV10 had errors of −31 to +145% (8 values) in HfO2 and its alloys and −11 to +27% (6 values) in ZrO2 and its alloys."], "members": [{"member": "Hf0.5Zr0.5O2", "r²SCAN+rVV10": 24.8, "r²SCAN": 25.9, "PBEsol": 26.2, "LDA": 24.6, "HSE06": 25.6}, {"member": "HfO2", "r²SCAN+rVV10": 22.5, "r²SCAN": 23.4, "PBEsol": 23.9, "LDA": 22.5, "HSE06": 23.1}, {"member": "ZrO2", "r²SCAN+rVV10": 27.5, "r²SCAN": 29.4, "PBEsol": 28.8, "LDA": 26.8, "HSE06": 27.2}], "agreement": {"margin": 0.3, "all methods": {"on_each_member's_sign": {"agree": 3, "disagree": 0}, "on_each_pair's_order": {"agree": 3, "disagree": 0}}, "r²SCAN against r²SCAN+rVV10": {"on_each_member's_sign": {"agree": 3, "disagree": 0}, "on_each_pair's_order": {"agree": 3, "disagree": 0}, "mean_difference": 1.3, "mean_absolute_difference_as_percent_of_the_mean_size": 5.2, "mean_absolute_difference_in_changes_between_members_as_percent_of_their_mean_size": 20.0}, "PBEsol against r²SCAN+rVV10": {"on_each_member's_sign": {"agree": 3, "disagree": 0}, "on_each_pair's_order": {"agree": 3, "disagree": 0}, "mean_difference": 1.37, "mean_absolute_difference_as_percent_of_the_mean_size": 5.5, "mean_absolute_difference_in_changes_between_members_as_percent_of_their_mean_size": 2.0}, "LDA against r²SCAN+rVV10": {"on_each_member's_sign": {"agree": 3, "disagree": 0}, "on_each_pair's_order": {"agree": 3, "disagree": 0}, "mean_difference": -0.3, "mean_absolute_difference_as_percent_of_the_mean_size": 1.2, "mean_absolute_difference_in_changes_between_members_as_percent_of_their_mean_size": 14.0}, "HSE06 against r²SCAN+rVV10": {"on_each_member's_sign": {"agree": 3, "disagree": 0}, "on_each_pair's_order": {"agree": 3, "disagree": 0}, "mean_difference": 0.367, "mean_absolute_difference_as_percent_of_the_mean_size": 2.3, "mean_absolute_difference_in_changes_between_members_as_percent_of_their_mean_size": 22.0}}}, {"quantity": "the polar phase's e33, in C/m²", "methods_and_checks": ["DFT, for one domain at 0 K, from structures that the learned potential PET-MAD proposed. Each functional has its own relaxations. Signs are for an axis along the polarisation, as counted from the fluorite structure. This quantity wasn't checked against measurements in HfO2 or ZrO2."], "members": [{"member": "Hf0.5Zr0.5O2", "r²SCAN+rVV10": -1.22, "r²SCAN": -1.29, "PBEsol": -1.17, "LDA": -1.25, "HSE06": -1.9}, {"member": "HfO2", "r²SCAN+rVV10": -1.18, "r²SCAN": -1.2, "PBEsol": -1.15, "LDA": -1.2, "HSE06": -1.6}, {"member": "ZrO2", "r²SCAN+rVV10": -1.45, "r²SCAN": -1.83, "PBEsol": -1.37, "LDA": -1.46, "HSE06": -1.82}], "agreement": {"margin": 0.015, "all methods": {"on_each_member's_sign": {"agree": 3, "disagree": 0}, "on_each_pair's_order": {"agree": 2, "disagree": 1}}, "r²SCAN against r²SCAN+rVV10": {"on_each_member's_sign": {"agree": 3, "disagree": 0}, "on_each_pair's_order": {"agree": 3, "disagree": 0}, "mean_difference": -0.157, "mean_absolute_difference_as_percent_of_the_mean_size": 12.2, "mean_absolute_difference_in_changes_between_members_as_percent_of_their_mean_size": 133.3}, "PBEsol against r²SCAN+rVV10": {"on_each_member's_sign": {"agree": 3, "disagree": 0}, "on_each_pair's_order": {"agree": 3, "disagree": 0}, "mean_difference": 0.0533, "mean_absolute_difference_as_percent_of_the_mean_size": 4.2, "mean_absolute_difference_in_changes_between_members_as_percent_of_their_mean_size": 18.5}, "LDA against r²SCAN+rVV10": {"on_each_member's_sign": {"agree": 3, "disagree": 0}, "on_each_pair's_order": {"agree": 3, "disagree": 0}, "mean_difference": -0.02, "mean_absolute_difference_as_percent_of_the_mean_size": 1.6, "mean_absolute_difference_in_changes_between_members_as_percent_of_their_mean_size": 7.4}, "HSE06 against r²SCAN+rVV10": {"on_each_member's_sign": {"agree": 3, "disagree": 0}, "on_each_pair's_order": {"agree": 2, "disagree": 1}, "mean_difference": -0.49, "mean_absolute_difference_as_percent_of_the_mean_size": 38.2, "mean_absolute_difference_in_changes_between_members_as_percent_of_their_mean_size": 114.8}}}, {"quantity": "the polar phase's d33 with its plane clamped, in pm/V", "methods_and_checks": ["DFT, for one domain at 0 K, from structures that the learned potential PET-MAD proposed. Each functional has its own relaxations. Signs are for an axis along the polarisation, as counted from the fluorite structure. This quantity wasn't checked against measurements in HfO2 or ZrO2."], "members": [{"member": "Hf0.5Zr0.5O2", "note": "Its own record lists a doubt. The polar phase's softest strain has a modulus of 76 GPa in r²SCAN+rVV10, 66 GPa in r²SCAN, 71 GPa in PBEsol, 78 GPa in LDA and 36 GPa in HSE06, so the constants d that involve it are uncertain.", "r²SCAN+rVV10": -3.19, "r²SCAN": -3.42, "PBEsol": -3.17, "LDA": -3.26, "HSE06": -6.08}, {"member": "HfO2", "r²SCAN+rVV10": -2.97, "r²SCAN": -3.05, "PBEsol": -3.03, "LDA": -3.04, "HSE06": -4.37}, {"member": "ZrO2", "note": "Its own record lists a doubt. The polar phase's softest strain has a modulus of 71 GPa in r²SCAN+rVV10, 52 GPa in r²SCAN, 67 GPa in PBEsol, 74 GPa in LDA and 41 GPa in HSE06, so the constants d that involve it are uncertain.", "r²SCAN+rVV10": -3.91, "r²SCAN": -5.36, "PBEsol": -3.81, "LDA": -3.87, "HSE06": -5.56}], "agreement": {"margin": 0.05, "all methods": {"on_each_member's_sign": {"agree": 3, "disagree": 0}, "on_each_pair's_order": {"agree": 2, "disagree": 1}}, "r²SCAN against r²SCAN+rVV10": {"on_each_member's_sign": {"agree": 3, "disagree": 0}, "on_each_pair's_order": {"agree": 3, "disagree": 0}, "mean_difference": -0.587, "mean_absolute_difference_as_percent_of_the_mean_size": 17.5, "mean_absolute_difference_in_changes_between_members_as_percent_of_their_mean_size": 145.7}, "PBEsol against r²SCAN+rVV10": {"on_each_member's_sign": {"agree": 3, "disagree": 0}, "on_each_pair's_order": {"agree": 3, "disagree": 0}, "mean_difference": 0.02, "mean_absolute_difference_as_percent_of_the_mean_size": 1.8, "mean_absolute_difference_in_changes_between_members_as_percent_of_their_mean_size": 17.0}, "LDA against r²SCAN+rVV10": {"on_each_member's_sign": {"agree": 3, "disagree": 0}, "on_each_pair's_order": {"agree": 3, "disagree": 0}, "mean_difference": -0.0333, "mean_absolute_difference_as_percent_of_the_mean_size": 1.8, "mean_absolute_difference_in_changes_between_members_as_percent_of_their_mean_size": 11.7}, "HSE06 against r²SCAN+rVV10": {"on_each_member's_sign": {"agree": 3, "disagree": 0}, "on_each_pair's_order": {"agree": 2, "disagree": 1}, "mean_difference": -1.98, "mean_absolute_difference_as_percent_of_the_mean_size": 59.0, "mean_absolute_difference_in_changes_between_members_as_percent_of_their_mean_size": 158.5}}}, {"quantity": "the tetragonal phase's mean static permittivity", "methods_and_checks": ["DFT, for one domain at 0 K, from structures that the learned potential PET-MAD proposed. Each functional has its own relaxations. Against measurements, the static permittivity of stress-free cells in r²SCAN+rVV10 had errors of −31 to +145% (8 values) in HfO2 and its alloys and −11 to +27% (6 values) in ZrO2 and its alloys."], "members": [{"member": "Hf0.5Zr0.5O2", "r²SCAN+rVV10": 40.3, "r²SCAN": 47.0, "PBEsol": 42.5, "LDA": 35.8, "HSE06": 43.1}, {"member": "HfO2", "note": "In r²SCAN and HSE06 the tetragonal cell has distorted with the cell's own period, and only 67% of the Hf and Zr that could have eight bonds keep them. That can halve its permittivity. The other methods are in a less distorted form.", "r²SCAN+rVV10": 39.2, "r²SCAN": 44.4, "PBEsol": 42.0, "LDA": 38.7, "HSE06": 39.3}, {"member": "ZrO2", "r²SCAN+rVV10": 37.9, "r²SCAN": 41.2, "PBEsol": 40.6, "LDA": 35.7, "HSE06": 39.4}], "agreement": {"margin": 0.4, "all methods": {"on_each_member's_sign": {"agree": 3, "disagree": 0}, "on_each_pair's_order": {"agree": 0, "disagree": 1, "too_close_to_tell": 2}}, "r²SCAN against r²SCAN+rVV10": {"on_each_member's_sign": {"agree": 3, "disagree": 0}, "on_each_pair's_order": {"agree": 3, "disagree": 0}, "mean_difference": 5.07, "mean_absolute_difference_as_percent_of_the_mean_size": 12.9, "mean_absolute_difference_in_changes_between_members_as_percent_of_their_mean_size": 141.7}, "PBEsol against r²SCAN+rVV10": {"on_each_member's_sign": {"agree": 3, "disagree": 0}, "on_each_pair's_order": {"agree": 3, "disagree": 0}, "mean_difference": 2.57, "mean_absolute_difference_as_percent_of_the_mean_size": 6.6, "mean_absolute_difference_in_changes_between_members_as_percent_of_their_mean_size": 25.0}, "LDA against r²SCAN+rVV10": {"on_each_member's_sign": {"agree": 3, "disagree": 0}, "on_each_pair's_order": {"agree": 1, "disagree": 1, "too_close_to_tell": 1}, "mean_difference": -2.4, "mean_absolute_difference_as_percent_of_the_mean_size": 6.1, "mean_absolute_difference_in_changes_between_members_as_percent_of_their_mean_size": 166.7}, "HSE06 against r²SCAN+rVV10": {"on_each_member's_sign": {"agree": 3, "disagree": 0}, "on_each_pair's_order": {"agree": 2, "disagree": 0, "too_close_to_tell": 1}, "mean_difference": 1.47, "mean_absolute_difference_as_percent_of_the_mean_size": 3.7, "mean_absolute_difference_in_changes_between_members_as_percent_of_their_mean_size": 112.5}}}, {"quantity": "the monoclinic phase's mean static permittivity", "methods_and_checks": ["DFT, for one domain at 0 K, from structures that the learned potential PET-MAD proposed. Each functional has its own relaxations. Against measurements, the static permittivity of stress-free cells in r²SCAN+rVV10 had errors of −31 to +145% (8 values) in HfO2 and its alloys and −11 to +27% (6 values) in ZrO2 and its alloys."], "members": [{"member": "Hf0.5Zr0.5O2", "r²SCAN+rVV10": 18.8, "r²SCAN": 19.2, "PBEsol": 19.7, "LDA": 18.6, "HSE06": 18.5}, {"member": "HfO2", "r²SCAN+rVV10": 17.5, "r²SCAN": 18.0, "PBEsol": 18.5, "LDA": 17.6, "HSE06": 17.3}, {"member": "ZrO2", "r²SCAN+rVV10": 19.9, "r²SCAN": 20.3, "PBEsol": 20.8, "LDA": 19.6, "HSE06": 19.6}], "agreement": {"margin": 0.2, "all methods": {"on_each_member's_sign": {"agree": 3, "disagree": 0}, "on_each_pair's_order": {"agree": 3, "disagree": 0}}, "r²SCAN against r²SCAN+rVV10": {"on_each_member's_sign": {"agree": 3, "disagree": 0}, "on_each_pair's_order": {"agree": 3, "disagree": 0}, "mean_difference": 0.433, "mean_absolute_difference_as_percent_of_the_mean_size": 2.3, "mean_absolute_difference_in_changes_between_members_as_percent_of_their_mean_size": 4.2}, "PBEsol against r²SCAN+rVV10": {"on_each_member's_sign": {"agree": 3, "disagree": 0}, "on_each_pair's_order": {"agree": 3, "disagree": 0}, "mean_difference": 0.933, "mean_absolute_difference_as_percent_of_the_mean_size": 5.0, "mean_absolute_difference_in_changes_between_members_as_percent_of_their_mean_size": 4.2}, "LDA against r²SCAN+rVV10": {"on_each_member's_sign": {"agree": 3, "disagree": 0}, "on_each_pair's_order": {"agree": 3, "disagree": 0}, "mean_difference": -0.133, "mean_absolute_difference_as_percent_of_the_mean_size": 1.1, "mean_absolute_difference_in_changes_between_members_as_percent_of_their_mean_size": 16.7}, "HSE06 against r²SCAN+rVV10": {"on_each_member's_sign": {"agree": 3, "disagree": 0}, "on_each_pair's_order": {"agree": 3, "disagree": 0}, "mean_difference": -0.267, "mean_absolute_difference_as_percent_of_the_mean_size": 1.4, "mean_absolute_difference_in_changes_between_members_as_percent_of_their_mean_size": 4.2}}}]}